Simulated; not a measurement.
{"formula": "YNiGaGe2", "space_group": "Cmmm", "property": "band gap", "method": {"name": "HSE06, without phonons or spin–orbit coupling", "program": "dft", "known_error": "In our tests HSE06 closed several narrow gaps, of up to 0.3 eV, and an optical one of 0.75 eV. A zero can also be false where the real crystal has a lower symmetry."}, "structure": {"cell": {"a": 4.083, "b": 21.88, "c": 4.025}, "sites": [["Y", "4i", 0, 0.1684, 0], ["Ni", "4j", 0, 0.3876, 0.5], ["Ga", "4j", 0, 0.0559, 0.5], ["Ge", "4i", 0, 0.4428, 0], ["Ge", "4j", 0, 0.284, 0.5]], "relaxed_in": "r²SCAN", "starting_structure": "a calculated one, made by putting other elements into a structure from the Materials Project or the Crystallography Open Database and relaxing it with the learned potential PET-OMat"}, "values": {"band_gap_eV": 0.0}, "ground_state": {"method": "r²SCAN", "program": "dft", "energy_above_hull_meV_per_atom": 20, "band_gap_eV": 0.0, "magnetic_order": "none"}, "run_times": {"this_property": ["HSE06 single point with band energies (10 atoms, 100 k-points, bands at 12 k-points): 31 s on 16 vCPUs (AMD EPYC)."]}}